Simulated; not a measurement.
{"formula": "Mg2C", "space_group": "Fm-3m", "property": "electronic permittivity and Born charges", "method": {"name": "HSE06 perturbation theory, with the ions held, on the structure from r²SCAN", "program": "dft", "known_error": "In our tests of HSE06 on 19 crystals without moments, the electronic permittivity was typically 2% from the measured one, and at worst 35% too low."}, "notes": ["The indices and the reflectance, at normal incidence, hold well below the gap and above the vibrations, and the polarisability is by Clausius and Mossotti's relation.", "The structure's stability wasn't tested in HSE06.", "The remaining notes are on the crystal's structure and ground state.", "The gap in r²SCAN is typically 20 to 30% too narrow, by our tests."], "caution": "Some of these results are doubtful; see the notes after them.", "values": {"electronic_permittivity": 7.57, "refractive_index": 2.75, "principal_refractive_indices": [2.752, 2.752, 2.752], "birefringence": 0.0, "reflectance_below_the_gap": 0.218, "electronic_polarisability_Å3_per_formula_unit": 6.53, "electronic_permittivity_tensor": [[7.57, 0, 0], [0, 7.57, 0], [0, 0, 7.57]], "born_charges_e": [{"site": "Mg", "mean": 1.6}, {"site": "C", "mean": -3.2}]}, "structure": {"cell": {"a": 5.422}, "sites": [["Mg", "8c", 0.25, 0.25, 0.25], ["C", "4a", 0, 0, 0]], "relaxed_in": "r²SCAN", "starting_structure": "a calculated one from the Materials Cloud three-dimensional crystals database, as copied in the data set Massive Atomic Diversity"}, "ground_state": {"method": "r²SCAN", "program": "dft", "energy_above_hull_meV_per_atom": 161, "magnetic_order": "none"}, "notes_on_the_results": {"notes": ["Where the gap without exact exchange is narrow or closed, as it is here, HSE06's electronic permittivity can be far off."]}, "run_times": {"this_property": ["HSE06 single point (3 atoms, 5×5×5 k-mesh): 2 s on 16 vCPUs (AMD EPYC).", "HSE06 DFPT permittivity and Born charges with their ground state (3 atoms, 5×5×5 k-mesh, 6×6×6 k-mesh for the field's response in a reduced basis, 3×3×3 k-mesh for the exact exchange in that response): 34 s on 16 vCPUs (Intel Xeon).", "Together these used 9.6 vCPU-minutes."]}}